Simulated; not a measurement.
{"material": "R-3m Bi(0001) on P-3m1 Ta₂C(0001)", "family": "joints between two conductors", "design": {"substrate": "Ta2C", "film": "Bi", "fit": 1}, "method": "One abrupt interface between two stoichiometric slabs in vacuum, at 0 K, with the film strained to the substrate. Indices are on the axes of each space group's standard setting. Each crystal was relaxed beforehand in r²SCAN+rVV10 in VASP. The learned potential PET-MAD ranked its faces and endings, and with D3 chose the arrangement, and but for magnetic metals and some other magnets set the film's thinning and inner displacements and each slab's far face, which DFT holds as they are. r²SCAN+rVV10 in our DFT code (PAW, 480 eV, dipole correction) relaxed up to 6 Å on each side of the interface, and the same atoms of each slab alone, for up to three pairs of endings. The values are those of the pair with the highest work of separation less the cost of its two cuts, which is the potential's less what the bare slabs gain in DFT.", "check_against_measurements": {"summary": "The works were compared with published values for 30 pairs. The 6 pairs of solid elements, whose values rest on estimated surface energies, were 0.27 J/m² off (root mean square), but the 24 of a metal on a carbide, nitride or boride, mostly measured as liquid drops and then raised by 28% (the median by which the solid metals' calculated surface energies exceed their liquids' measured surface tensions), were 1.3 J/m² too high on average, and their differences hardly beat predicting none (1.15 against 1.26 J/m²). The work functions of 41 faces, nearly all of elements, were 0.31 eV off, and 0.11 eV too low on average. Works between other compounds, and the distance, are unchecked. About a fifth of the library was added after this comparison: most of its magnets, ordered alloys and semimetals, every crystal of over 24 atoms, and those with Pr, Nd or a noble gas.", "properties": {"work of separation": {"bar": "missed, with an error in a change of 1.18 J/m², against a bar of 0.45 and 1.44 for predicting no change", "least_change_taken_as_resolved": "1.45 J/m²"}, "contact potential": {"bar": "missed, with an error in a change of 0.41 eV, against a bar of 0.30 and 0.82 for predicting no change", "least_change_taken_as_resolved": "0.45 eV"}}}, "warnings": ["Nothing tests how far the two crystals would react in time, or whether this interface could be grown. Other faces, endings or oxygen contents can give very different values."], "caution": "Some of these results are doubtful; see the notes after them.", "substrate": {"formula": "Ta2C", "space_group": "P-3m1", "lattice_lengths_A": [3.103, 3.103, 4.935], "face": "(0001)", "cells_in_the_ending": 1, "outer_planes_before_relaxing": "Ta, C at 1.3 Å, Ta at 2.5 Å", "on_the_relaxed_bare_face": "each element's outermost atom lies at a depth of 0.0 Å for Ta and 1.2 Å for C", "bare_work_function_eV": 5.05}, "film": {"formula": "Bi", "space_group": "R-3m", "lattice_lengths_A": [4.524, 4.524, 12.052], "face": "(0001)", "cells_in_the_ending": 1, "outer_planes_before_relaxing": "Bi, Bi at 1.6 Å", "note": "The lattice lengths are the unstrained crystal's, and the bare levels the strained film's.", "bare_work_function_eV": 4.31}, "fit": "4 cells of Bi(0001) on 9 of Ta₂C(0001), with [2-1-10] along [11-20], in 75.0 Å² and 105 atoms; the film is strained by +2.9% and +2.9% in the plane and −3.9% along its normal", "values": {"work_of_separation_J_per_m2": 2.51, "shortest_distance_across_A": 2.8, "contact_potential_eV": -0.74}, "standard_errors": {}, "definitions": {"work_of_separation_J_per_m2": "The energy to part the interface into two relaxed slabs, with the film still strained.", "shortest_distance_across_A": "The shortest distance between an atom of the substrate and one of the film.", "contact_potential_eV": "The film's work function less the substrate's, on the bare faces that join."}, "search": ["the learned potential PET-MAD, with D3's dispersion, relaxed 32 placings, and has a work of separation of 2.14 J/m² for this one", "Ta₂C ends, before relaxing and in one cell of its face, in Ta, C at 1.3 Å, Ta at 2.5 Å", "Bi ends, before relaxing and in one cell of its face, in Bi, Bi at 1.6 Å"], "other_endings": [], "bonding": "shortest distance across 2.80 Å (Bi–Ta, the film's atom first); contacts within 1.17 times their covalent radii and 0.7 Å of both atoms' shortest: Bi–Ta 25.3 per nm² at 2.80–3.16 Å", "structure": {"cell_A": [[9.308, 0.0, 0.0], [-4.654, 8.061, 0.0], [0.0, 0.0, 38.4]], "symbols": "Ta C Ta Ta C Ta Ta C Ta Ta C Ta Ta C Ta Ta C Ta Ta C Ta Ta C Ta Ta C Ta Ta C Ta Ta C Ta Ta C Ta Ta C Ta Ta C Ta Ta C Ta Ta C Ta Ta C Ta Ta C Ta Ta C Ta Ta C Ta Ta C Ta Ta C Ta Ta C Ta Ta C Ta Ta C Ta Ta C Ta Ta C Ta Bi Bi Bi Bi Bi Bi Bi Bi Bi Bi Bi Bi Bi Bi Bi Bi Bi Bi Bi Bi Bi Bi Bi Bi", "substrate_atoms": 81, "positions_from_the_learned_potential_A": [[1.55, 0.9, 7.07], [0.0, 0.0, 8.33], [0.01, 1.8, 9.58], [1.55, 0.9, 11.99], [0.0, 0.0, 13.25], [0.0, 1.79, 14.5], [1.56, 0.88, 16.9], [-4.65, 8.06, 18.15], [0.03, 1.8, 19.37], [0.0, 3.59, 7.07], [-1.55, 2.69, 8.33], [-1.55, 4.48, 9.58], [0.0, 3.58, 11.99], [-1.55, 2.69, 13.25], [-1.55, 4.48, 14.5], [-0.0, 3.59, 16.9], [-1.55, 2.68, 18.16], [-1.55, 4.46, 19.39], [-1.55, 6.27, 7.07], [-3.1, 5.38, 8.33], [-3.1, 7.17, 9.58], [-1.55, 6.27, 11.99], [6.21, 5.37, 13.25], [-3.1, 7.17, 14.5], [-1.54, 6.27, 16.93], [-3.1, 5.37, 18.18], [-3.11, 7.17, 19.39], [4.66, 0.9, 7.07], [3.11, 0.0, 8.33], [3.11, 1.8, 9.58], [4.65, 0.9, 11.99], [3.1, -0.0, 13.25], [3.1, 1.79, 14.5], [4.66, 0.89, 16.94], [-1.54, 8.06, 18.19], [3.07, 1.8, 19.39], [3.1, 3.59, 7.07], [1.56, 2.69, 8.33], [1.56, 4.48, 9.58], [3.1, 3.58, 11.99], [1.55, 2.69, 13.25], [1.55, 4.48, 14.5], [3.11, 3.58, 16.9], [1.56, 2.68, 18.1], [1.55, 4.44, 19.39], [1.55, 6.27, 7.07], [0.0, 5.38, 8.33], [0.01, 7.17, 9.58], [1.55, 6.27, 11.99], [0.0, 5.37, 13.25], [0.0, 7.17, 14.5], [1.55, 6.27, 16.93], [0.0, 5.37, 18.19], [-0.01, 7.16, 19.45], [7.76, 0.9, 7.07], [6.21, 0.0, 8.33], [6.21, 1.8, 9.58], [7.76, 0.9, 11.99], [6.21, -0.0, 13.25], [6.21, 1.79, 14.5], [7.75, 0.89, 16.92], [1.54, 8.06, 18.23], [6.21, 1.8, 19.41], [6.21, 3.59, 7.07], [4.66, 2.69, 8.33], [4.66, 4.48, 9.58], [6.21, 3.58, 11.99], [4.65, 2.69, 13.25], [4.65, 4.48, 14.5], [6.2, 3.58, 16.92], [4.65, 2.69, 18.18], [4.66, 4.48, 19.4], [4.66, 6.27, 7.07], [3.11, 5.38, 8.33], [3.11, 7.17, 9.58], [4.65, 6.27, 11.99], [3.1, 5.37, 13.25], [3.1, 7.17, 14.5], [4.66, 6.26, 16.92], [3.11, 5.36, 18.17], [3.11, 7.16, 19.39], [1.83, 0.11, 31.33], [-0.5, 6.83, 29.8], [-2.82, 5.48, 27.3], [1.82, 0.1, 25.72], [6.46, 2.94, 23.67], [-2.88, 5.57, 21.9], [4.16, 4.14, 31.33], [6.48, 2.8, 29.8], [4.16, 1.45, 27.3], [4.16, 4.13, 25.75], [-0.47, 6.81, 23.68], [4.43, 1.27, 21.87], [6.48, 0.11, 31.33], [4.15, 6.83, 29.8], [1.83, 5.48, 27.3], [6.46, 0.11, 25.69], [1.46, 2.67, 21.87], [1.89, 5.89, 21.85], [-0.5, 4.14, 31.33], [1.83, 2.8, 29.8], [-0.49, 1.45, 27.3], [-0.52, 4.13, 25.73], [4.23, 6.75, 23.89], [8.07, 0.96, 21.82]], "relaxed_positions_A": [[1.55, 0.9, 7.07], [0.0, 0.0, 8.33], [0.01, 1.8, 9.58], [1.55, 0.9, 11.99], [0.0, 0.0, 13.25], [0.0, 1.79, 14.5], [1.57, 0.88, 16.94], [-4.63, 8.05, 18.21], [0.02, 1.77, 19.47], [0.0, 3.59, 7.07], [-1.55, 2.69, 8.33], [-1.55, 4.48, 9.58], [0.0, 3.58, 11.99], [-1.55, 2.69, 13.25], [-1.55, 4.48, 14.5], [0.01, 3.56, 16.95], [-1.54, 2.66, 18.2], [-1.56, 4.47, 19.37], [-1.55, 6.27, 7.07], [-3.1, 5.38, 8.33], [-3.1, 7.17, 9.58], [-1.55, 6.27, 11.99], [6.21, 5.37, 13.25], [-3.1, 7.17, 14.5], [-1.52, 6.25, 16.91], [-3.09, 5.35, 18.15], [-3.06, 7.13, 19.39], [4.66, 0.9, 7.07], [3.11, 0.0, 8.33], [3.11, 1.8, 9.58], [4.65, 0.9, 11.99], [3.1, 0.0, 13.25], [3.1, 1.79, 14.5], [4.68, 0.89, 16.95], [-1.54, 8.06, 18.17], [3.07, 1.81, 19.4], [3.1, 3.59, 7.07], [1.56, 2.69, 8.33], [1.56, 4.48, 9.58], [3.1, 3.58, 11.99], [1.55, 2.69, 13.25], [1.55, 4.48, 14.5], [3.11, 3.58, 16.94], [1.54, 2.69, 18.18], [1.55, 4.49, 19.48], [1.55, 6.27, 7.07], [0.0, 5.38, 8.33], [0.01, 7.17, 9.58], [1.55, 6.27, 11.99], [0.0, 5.37, 13.25], [0.0, 7.17, 14.5], [1.58, 6.27, 16.96], [0.01, 5.36, 18.17], [-0.01, 7.16, 19.4], [7.76, 0.9, 7.07], [6.21, 0.0, 8.33], [6.21, 1.8, 9.58], [7.76, 0.9, 11.99], [6.21, 0.0, 13.25], [6.21, 1.79, 14.5], [7.78, 0.87, 16.97], [1.58, 8.05, 18.23], [6.2, 1.79, 19.46], [6.21, 3.59, 7.07], [4.66, 2.69, 8.33], [4.66, 4.48, 9.58], [6.21, 3.58, 11.99], [4.65, 2.69, 13.25], [4.65, 4.48, 14.5], [6.22, 3.55, 16.93], [4.65, 2.68, 18.19], [4.64, 4.48, 19.38], [4.66, 6.27, 7.07], [3.11, 5.38, 8.33], [3.11, 7.17, 9.58], [4.65, 6.27, 11.99], [3.1, 5.37, 13.25], [3.1, 7.17, 14.5], [4.67, 6.26, 16.95], [3.1, 5.37, 18.19], [3.15, 7.15, 19.5], [3.18, 0.27, 31.46], [0.85, 6.99, 29.92], [-1.47, 5.64, 27.43], [3.19, 0.23, 25.8], [6.09, 3.82, 21.84], [-0.32, 5.44, 21.81], [5.5, 4.3, 31.46], [7.83, 2.96, 29.92], [5.51, 1.61, 27.43], [5.51, 4.3, 25.84], [1.09, 6.97, 24.09], [4.32, 0.83, 21.81], [7.83, 0.27, 31.46], [5.5, 6.99, 29.92], [3.18, 5.64, 27.43], [7.9, 0.28, 25.94], [1.46, 2.65, 21.98], [3.2, 5.42, 21.99], [0.85, 4.3, 31.46], [3.17, 2.96, 29.92], [0.86, 1.61, 27.43], [0.87, 4.32, 25.86], [5.63, 7.51, 22.09], [7.6, 0.96, 21.98]], "largest_force_eV_per_A": 0.037}, "notes_on_the_results": {"warnings": ["Bi has few states at its Fermi level, which its faces, strain or doping can therefore move, and it's calculated without spin–orbit coupling.", "The joined cell has rearranged, moving an atom of Bi in Bi by 2.6 Å, and another search could end elsewhere."]}, "run_times": ["structure search with the learned potential PET-MAD and D3 (105 atoms): 129 s on 16 vCPUs (AMD EPYC).", "r²SCAN+rVV10 relaxation of a slab in our DFT code, 4 runs (24 to 105 atoms): 44 to 684 s each on 16 vCPUs (AMD EPYC).", "r²SCAN+rVV10 single point of a slab in our DFT code, 2 runs (81 to 105 atoms): 135 to 446 s each on 60 vCPUs (Intel Xeon).", "r²SCAN+rVV10 single point of a slab in our DFT code (24 atoms): 60 s on 16 vCPUs (AMD EPYC)."]}